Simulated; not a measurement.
{"material": "amorphous B₀.₇Al₀.₃O₁.₅ on Si", "family": "amorphous insulators on silicon, germanium and other cubic channels", "design": {"channel": "Si", "host": "B", "guest": "Al", "share": 0.3, "nitrogen": 0}, "what": "one periodic stack of amorphous B₀.₇Al₀.₃O₁.₅ and Si(001), with two interfaces", "formula": "Al17B39O100Si88", "method": "A stack is periodic, with two abrupt interfaces on Si(001), and has no native oxide, interlayer, hydrogen or fixed charge. The insulator has just enough extra anions to take the electrons of the faces' cut bonds. The insulator was melted and quenched between the faces by the learned potential PET-MAD, with every mass set to 25 u, under restraints that keep the channel whole, its back bonds free of anions, the anions apart and the film unpolarised. Then r²SCAN relaxed it for up to about eight steps at one k-point, with the channel's inner planes held, and lined up the two sides by the potentials at their atoms. The insulator's edges are medians over 6 cells of the glass alone, which PET-MAD quenched and r²SCAN relaxed. They are from PBE0 with 1/ε∞ of exact exchange, in one snapshot of PET-MAD's zero-point and 300 K vibrations. The channel's edges are HSE06's at r²SCAN's lattice, with the valence edge raised as spin–orbit coupling raises r²SCAN's. The code is our DFT code, but for the channel's lattice and spin–orbit shift and the glass's ε∞, which are VASP's.", "check_against_measurements": {"summary": "This method failed its check, against internal photoemission from one group on 12 channels and photoemission from seven groups on silicon. Between channels, a change in the insulator's conduction edge over the channel's valence edge was 0.68 eV off (root mean square), where 0.5 was allowed and predicting no change gives 0.70. A change of insulator was 0.69 eV off for electrons, against 0.64, and 0.87 for holes, against 0.92. Without silica, both were about twice as far off as predicting no change. Against internal photoemission, the conduction edges of insulators other than silica lay 0.5 eV too low on silicon, on average, and 0.5 eV too high on germanium. Barriers for holes were 0.7 eV too high on average, and Al₂O₃'s and HfO₂'s on silicon 0.9 to 2.3 eV too high. Nine of the alloy channels weren't compared, SiGe among them. The channel's gap, which the barrier for electrons subtracts, is unchecked, as are the density, the permittivity and the bonds.", "properties": {}}, "caveats": ["The potential feels no long-range field, and it sets where the ions near the interface end up, and so the interface's dipole. Melting eight pairs again in r²SCAN moved their mean barriers by up to 0.7 eV, and the standard errors leave that out.", "A stack has a gap if r²SCAN gives it over 0.3 eV at its one k-point. The others are averaged in, and the mean is unsound if they are the majority.", "By our own rule, a cell is partly crystallised if its cations' strongest Bragg peak is over half a perfect crystal's. Glassy ones have 0.15 to 0.4 of it, and some lie between.", "The hybrid's gaps of these glasses can miss those of real films by about 2 eV either way. Silica's is 9.9 eV against a measured 8.9 (Afanas'ev and Stesmans, 2000)."], "this_stack": {"electron_barrier_ev": 3.005, "hole_barrier_ev": 5.12, "r2scan_gap_at_one_k_point_ev": 1.234}, "mean_of_all_stacks": {"electron_barrier_ev": 2.557, "hole_barrier_ev": 5.57, "percent_with_a_gap": 90.0}, "partly_crystallised": false, "strongest_bragg_peak_of_the_cations": 0.153, "mean_atom_of_the_channel_faces": {"bonds_to_insulator_anions": 2.0, "bonds_to_insulator_cations": 0.0, "bonds_along_the_face": 0.0, "share_with_under_four_bonds": 0.0}, "largest_force_left_ev_angstrom": 0.125, "quench_ps": 14.1, "structure_from_learned_potential": {"lattice_angstrom": [[10.88, 0.0, 0.0], [0.0, 10.88, 0.0], [0.0, 0.0, 32.678]], "sites_fractional": [["Si", 0.0153, 0.0243, 0.415], ["Si", 0.2334, 0.2227, 0.4199], ["Si", 0.0256, 0.5112, 0.4218], ["Si", 0.2343, 0.72, 0.422], ["Si", 0.5159, 0.0125, 0.4107], ["Si", 0.7203, 0.225, 0.4184], ["Si", 0.5255, 0.5423, 0.4142], ["Si", 0.7428, 0.7348, 0.4093], ["Si", 0.1326, 0.3743, 0.3784], ["Si", 0.3731, 0.1261, 0.374], ["Si", 0.1243, 0.8679, 0.3797], ["Si", 0.3731, 0.6308, 0.3738], ["Si", 0.6243, 0.3796, 0.378], ["Si", 0.8704, 0.1298, 0.3752], ["Si", 0.6301, 0.8761, 0.3705], ["Si", 0.8856, 0.6145, 0.3752], ["Si", 0.0015, 0.2554, 0.3347], ["Si", 0.2474, 0.9953, 0.3347], ["Si", 0.0011, 0.7496, 0.3343], ["Si", 0.2515, 0.4982, 0.3338], ["Si", 0.5, 0.254, 0.3342], ["Si", 0.7541, 0.0033, 0.3316], ["Si", 0.498, 0.7531, 0.3317], ["Si", 0.7529, 0.4962, 0.334], ["Si", 0.125, 0.125, 0.2913], ["Si", 0.375, 0.375, 0.2913], ["Si", 0.125, 0.625, 0.2913], ["Si", 0.375, 0.875, 0.2913], ["Si", 0.625, 0.125, 0.2913], ["Si", 0.875, 0.375, 0.2913], ["Si", 0.625, 0.625, 0.2913], ["Si", 0.875, 0.875, 0.2913], ["Si", 0.0, 0.0, 0.2497], ["Si", 0.25, 0.25, 0.2497], ["Si", 0.0, 0.5, 0.2497], ["Si", 0.25, 0.75, 0.2497], ["Si", 0.5, 0.0, 0.2497], ["Si", 0.75, 0.25, 0.2497], ["Si", 0.5, 0.5, 0.2497], ["Si", 0.75, 0.75, 0.2497], ["Si", 0.125, 0.375, 0.2081], ["Si", 0.375, 0.125, 0.2081], ["Si", 0.125, 0.875, 0.2081], ["Si", 0.375, 0.625, 0.2081], ["Si", 0.625, 0.375, 0.2081], ["Si", 0.875, 0.125, 0.2081], ["Si", 0.625, 0.875, 0.2081], ["Si", 0.875, 0.625, 0.2081], ["Si", 0.0, 0.25, 0.1665], ["Si", 0.25, 0.0, 0.1665], ["Si", 0.0, 0.75, 0.1665], ["Si", 0.25, 0.5, 0.1665], ["Si", 0.5, 0.25, 0.1665], ["Si", 0.75, 0.0, 0.1665], ["Si", 0.5, 0.75, 0.1665], ["Si", 0.75, 0.5, 0.1665], ["Si", 0.125, 0.125, 0.1248], ["Si", 0.375, 0.375, 0.1248], ["Si", 0.125, 0.625, 0.1248], ["Si", 0.375, 0.875, 0.1248], ["Si", 0.625, 0.125, 0.1248], ["Si", 0.875, 0.375, 0.1248], ["Si", 0.625, 0.625, 0.1248], ["Si", 0.875, 0.875, 0.1248], ["Si", 0.0046, 0.9966, 0.0821], ["Si", 0.2508, 0.2499, 0.0838], ["Si", 0.0014, 0.4986, 0.0824], ["Si", 0.2503, 0.7495, 0.0812], ["Si", 0.5015, 0.9989, 0.0831], ["Si", 0.7518, 0.2489, 0.0823], ["Si", 0.4986, 0.5017, 0.084], ["Si", 0.7514, 0.7471, 0.0857], ["Si", 0.1308, 0.377, 0.0411], ["Si", 0.3755, 0.124, 0.0426], ["Si", 0.1259, 0.8692, 0.0371], ["Si", 0.3836, 0.6303, 0.0403], ["Si", 0.6206, 0.3743, 0.0432], ["Si", 0.8837, 0.128, 0.0411], ["Si", 0.6289, 0.8687, 0.0445], ["Si", 0.8717, 0.6246, 0.0432], ["Si", 0.0344, 0.2284, 0.9999], ["Si", 0.2397, 0.0176, 0.9993], ["Si", 0.9683, 0.7635, 0.9988], ["Si", 0.2795, 0.4833, 0.0016], ["Si", 0.4772, 0.2705, 0.0016], ["Si", 0.7746, 0.9753, 0.0069], ["Si", 0.5302, 0.7343, 0.9976], ["Si", 0.7243, 0.5193, 0.0041], ["O", 0.8884, 0.3017, 0.7408], ["O", 0.3715, 0.6541, 0.6682], ["O", 0.1291, 0.6173, 0.4361], ["O", 0.5021, 0.4083, 0.5884], ["Al", 0.5845, 0.2685, 0.7102], ["B", 0.9823, 0.2134, 0.9199], ["O", 0.191, 0.094, 0.7032], ["O", 0.2719, 0.2801, 0.6397], ["O", 0.7799, 0.2128, 0.8448], ["O", 0.2539, 0.0054, 0.6277], ["O", 0.6023, 0.4248, 0.7277], ["O", 0.0317, 0.147, 0.7489], ["B", 0.2618, 0.4115, 0.8619], ["O", 0.3625, 0.8783, 0.8784], ["O", 0.8725, 0.8759, 0.9872], ["O", 0.2988, 0.1654, 0.5603], ["O", 0.7171, 0.4212, 0.5945], ["O", 0.6782, 0.9987, 0.4899], ["B", 0.6848, 0.0916, 0.5811], ["O", 0.6078, 0.1244, 0.4293], ["O", 0.259, 0.9485, 0.8167], ["B", 0.058, 0.3154, 0.8507], ["O", 0.0935, 0.3717, 0.5941], ["O", 0.8032, 0.5542, 0.6803], ["B", 0.6656, 0.0148, 0.9306], ["O", 0.0485, 0.8647, 0.6645], ["Al", 0.1736, 0.9547, 0.6789], ["O", 0.6354, 0.6408, 0.4256], ["O", 0.2261, 0.7515, 0.8405], ["O", 0.9824, 0.0375, 0.8319], ["Al", 0.6134, 0.8888, 0.5251], ["B", 0.3584, 0.7703, 0.6582], ["O", 0.1076, 0.5266, 0.659], ["O", 0.0425, 0.2428, 0.8845], ["B", 0.9523, 0.8354, 0.6395], ["O", 0.489, 0.5976, 0.7505], ["B", 0.8213, 0.3721, 0.5775], ["B", 0.6987, 0.0652, 0.7492], ["O", 0.7505, 0.9859, 0.9026], ["O", 0.9099, 0.8599, 0.7498], ["O", 0.0025, 0.2847, 0.9546], ["O", 0.4836, 0.8174, 0.5057], ["B", 0.3422, 0.9336, 0.6082], ["O", 0.9501, 0.9145, 0.8904], ["Al", 0.6302, 0.1583, 0.4979], ["O", 0.2902, 0.5615, 0.7783], ["B", 0.2097, 0.5415, 0.9191], ["Al", 0.9553, 0.4072, 0.7747], ["O", 0.4612, 0.5127, 0.457], ["O", 0.0939, 0.682, 0.785], ["O", 0.6226, 0.1567, 0.7447], ["B", 0.5011, 0.1611, 0.9221], ["Al", 0.8175, 0.908, 0.4842], ["O", 0.9515, 0.0016, 0.4622], ["B", 0.3907, 0.2262, 0.8539], ["O", 0.7363, 0.4294, 0.8499], ["O", 0.2936, 0.483, 0.8946], ["O", 0.9018, 0.0, 0.528], ["O", 0.2354, 0.124, 0.7745], ["O", 0.921, 0.1047, 0.9258], ["B", 0.3661, 0.317, 0.6661], ["Al", 0.6755, 0.4675, 0.6771], ["O", 0.6125, 0.4927, 0.7971], ["O", 0.3749, 0.8192, 0.6206], ["O", 0.9607, 0.4337, 0.4582], ["B", 0.433, 0.5455, 0.6636], ["Al", 0.0369, 0.7676, 0.7408], ["O", 0.8084, 0.3286, 0.9066], ["B", 0.0947, 0.5921, 0.6924], ["B", 0.2882, 0.067, 0.8071], ["O", 0.2795, 0.2544, 0.4651], ["O", 0.8896, 0.3031, 0.608], ["O", 0.6665, 0.1744, 0.5509], ["B", 0.3827, 0.074, 0.5507], ["B", 0.8225, 0.9402, 0.751], ["O", 0.3756, 0.3744, 0.9888], ["O", 0.6963, 0.3058, 0.6723], ["O", 0.4504, 0.2223, 0.8914], ["O", 0.9893, 0.1911, 0.5007], ["O", 0.7311, 0.1103, 0.6185], ["Al", 0.5117, 0.4424, 0.5], ["O", 0.53, 0.2858, 0.4888], ["B", 0.9872, 0.9282, 0.8503], ["B", 0.117, 0.7518, 0.8201], ["O", 0.1247, 0.1196, 0.4256], ["O", 0.5397, 0.0339, 0.9177], ["B", 0.5669, 0.504, 0.7592], ["B", 0.7745, 0.3205, 0.8653], ["O", 0.3113, 0.769, 0.4623], ["Al", 0.809, 0.2135, 0.6484], ["Al", 0.4146, 0.9087, 0.9264], ["Al", 0.2158, 0.1585, 0.6082], ["O", 0.9114, 0.1603, 0.6855], ["O", 0.0926, 0.4708, 0.7614], ["O", 0.1788, 0.6322, 0.7206], ["O", 0.4029, 0.9734, 0.5743], ["Al", 0.8945, 0.1541, 0.8121], ["O", 0.8159, 0.8081, 0.4439], ["O", 0.057, 0.1611, 0.6065], ["O", 0.5261, 0.2136, 0.9585], ["O", 0.8314, 0.4983, 0.7885], ["O", 0.3107, 0.8502, 0.688], ["O", 0.9929, 0.688, 0.9568], ["O", 0.3544, 0.445, 0.6699], ["Al", 0.9, 0.3239, 0.4917], ["O", 0.7647, 0.247, 0.4674], ["O", 0.6295, 0.6245, 0.9868], ["O", 0.6176, 0.4978, 0.5342], ["O", 0.3736, 0.402, 0.5298], ["O", 0.7102, 0.9507, 0.7308], ["O", 0.8595, 0.3793, 0.5393], ["O", 0.5521, 0.5421, 0.6563], ["O", 0.8084, 0.0584, 0.7745], ["O", 0.3534, 0.7619, 0.7548], ["Al", 0.2023, 0.4398, 0.6266], ["B", 0.1679, 0.5716, 0.7632], ["O", 0.3072, 0.9789, 0.9577], ["B", 0.2872, 0.8622, 0.8465], ["O", 0.4456, 0.0944, 0.5158], ["O", 0.1343, 0.1208, 0.9894], ["O", 0.7632, 0.8109, 0.5265], ["B", 0.83, 0.4348, 0.9287], ["O", 0.104, 0.5895, 0.904], ["O", 0.6886, 0.0312, 0.9704], ["O", 0.1633, 0.8711, 0.7349], ["B", 0.4153, 0.8382, 0.4717], ["B", 0.9978, 0.6034, 0.9261], ["B", 0.9566, 0.0752, 0.4995], ["O", 0.9858, 0.2965, 0.8165], ["O", 0.981, 0.651, 0.7038], ["O", 0.7781, 0.4396, 0.9665], ["O", 0.4444, 0.9325, 0.4451], ["O", 0.669, 0.9624, 0.5724], ["O", 0.0212, 0.8236, 0.8304], ["O", 0.2291, 0.5487, 0.9605], ["B", 0.376, 0.6375, 0.7624], ["B", 0.0186, 0.2781, 0.6014], ["O", 0.8682, 0.7431, 0.6499], ["O", 0.3755, 0.1228, 0.8318], ["O", 0.3441, 0.3367, 0.8427], ["Al", 0.8269, 0.9058, 0.5662], ["B", 0.9443, 0.2045, 0.7227], ["B", 0.3898, 0.4395, 0.5707], ["B", 0.275, 0.8149, 0.7291], ["B", 0.8767, 0.6492, 0.6766], ["Al", 0.3747, 0.2468, 0.5068], ["O", 0.9325, 0.8901, 0.6033], ["O", 0.446, 0.2466, 0.6854], ["O", 0.4911, 0.7996, 0.9554], ["O", 0.9036, 0.5273, 0.9147], ["B", 0.6125, 0.4447, 0.5714], ["O", 0.3053, 0.5009, 0.5916], ["B", 0.7308, 0.4725, 0.8105], ["B", 0.8769, 0.0038, 0.9062], ["B", 0.1539, 0.1176, 0.742], ["O", 0.1424, 0.4058, 0.8489]]}, "structure_after_r2scan": {"lattice_angstrom": [[10.88, 0.0, 0.0], [0.0, 10.88, 0.0], [0.0, 0.0, 32.678]], "sites_fractional": [["Si", 0.0175, 0.0272, 0.4136], ["Si", 0.2317, 0.2265, 0.4154], ["Si", 0.0279, 0.5139, 0.4204], ["Si", 0.2345, 0.7234, 0.4203], ["Si", 0.5177, 0.0156, 0.4093], ["Si", 0.725, 0.2278, 0.4153], ["Si", 0.5263, 0.5436, 0.413], ["Si", 0.7431, 0.7353, 0.4084], ["Si", 0.1307, 0.3771, 0.3764], ["Si", 0.3742, 0.1269, 0.3726], ["Si", 0.1241, 0.8693, 0.3791], ["Si", 0.3731, 0.6317, 0.3733], ["Si", 0.625, 0.3819, 0.3769], ["Si", 0.8732, 0.1301, 0.3736], ["Si", 0.6301, 0.8763, 0.3705], ["Si", 0.886, 0.6161, 0.375], ["Si", 0.0024, 0.2563, 0.3333], ["Si", 0.2477, 0.9955, 0.3339], ["Si", 0.0014, 0.7499, 0.3338], ["Si", 0.2523, 0.4997, 0.3329], ["Si", 0.5015, 0.2546, 0.3333], ["Si", 0.7535, 0.0028, 0.3311], ["Si", 0.4986, 0.7536, 0.3314], ["Si", 0.7541, 0.4981, 0.3333], ["Si", 0.125, 0.125, 0.2913], ["Si", 0.375, 0.375, 0.2913], ["Si", 0.125, 0.625, 0.2913], ["Si", 0.375, 0.875, 0.2913], ["Si", 0.625, 0.125, 0.2913], ["Si", 0.875, 0.375, 0.2913], ["Si", 0.625, 0.625, 0.2913], ["Si", 0.875, 0.875, 0.2913], ["Si", 0.0, 0.0, 0.2497], ["Si", 0.25, 0.25, 0.2497], ["Si", 0.0, 0.5, 0.2497], ["Si", 0.25, 0.75, 0.2497], ["Si", 0.5, 0.0, 0.2497], ["Si", 0.75, 0.25, 0.2497], ["Si", 0.5, 0.5, 0.2497], ["Si", 0.75, 0.75, 0.2497], ["Si", 0.125, 0.375, 0.2081], ["Si", 0.375, 0.125, 0.2081], ["Si", 0.125, 0.875, 0.2081], ["Si", 0.375, 0.625, 0.2081], ["Si", 0.625, 0.375, 0.2081], ["Si", 0.875, 0.125, 0.2081], ["Si", 0.625, 0.875, 0.2081], ["Si", 0.875, 0.625, 0.2081], ["Si", 0.0, 0.25, 0.1665], ["Si", 0.25, 0.0, 0.1665], ["Si", 0.0, 0.75, 0.1665], ["Si", 0.25, 0.5, 0.1665], ["Si", 0.5, 0.25, 0.1665], ["Si", 0.75, 0.0, 0.1665], ["Si", 0.5, 0.75, 0.1665], ["Si", 0.75, 0.5, 0.1665], ["Si", 0.125, 0.125, 0.1248], ["Si", 0.375, 0.375, 0.1248], ["Si", 0.125, 0.625, 0.1248], ["Si", 0.375, 0.875, 0.1248], ["Si", 0.625, 0.125, 0.1248], ["Si", 0.875, 0.375, 0.1248], ["Si", 0.625, 0.625, 0.1248], ["Si", 0.875, 0.875, 0.1248], ["Si", 0.0019, 0.998, 0.0823], ["Si", 0.2498, 0.2501, 0.0835], ["Si", 0.9995, 0.5001, 0.0825], ["Si", 0.2478, 0.7511, 0.0813], ["Si", 0.4987, 0.0003, 0.0835], ["Si", 0.7496, 0.2511, 0.0827], ["Si", 0.4987, 0.5016, 0.0838], ["Si", 0.7512, 0.7458, 0.0859], ["Si", 0.1266, 0.3773, 0.0411], ["Si", 0.3732, 0.1234, 0.0415], ["Si", 0.1201, 0.87, 0.0371], ["Si", 0.3798, 0.6296, 0.0408], ["Si", 0.6204, 0.3747, 0.0418], ["Si", 0.8777, 0.1286, 0.0415], ["Si", 0.6228, 0.8655, 0.0463], ["Si", 0.8691, 0.6232, 0.0422], ["Si", 0.0284, 0.2282, 0.0008], ["Si", 0.2321, 0.0183, 0.9995], ["Si", 0.9591, 0.7688, 0.9988], ["Si", 0.2754, 0.4828, 0.0026], ["Si", 0.4731, 0.2731, 0.0015], ["Si", 0.7636, 0.9759, 0.0094], ["Si", 0.5261, 0.733, 0.9988], ["Si", 0.7217, 0.5207, 0.0021], ["O", 0.9194, 0.317, 0.7361], ["O", 0.3975, 0.6727, 0.673], ["O", 0.1302, 0.6206, 0.4349], ["O", 0.5044, 0.4264, 0.5881], ["Al", 0.5861, 0.2898, 0.7136], ["B", 0.9574, 0.1914, 0.9257], ["O", 0.1927, 0.0908, 0.7058], ["O", 0.2674, 0.3016, 0.6467], ["O", 0.7668, 0.1952, 0.8491], ["O", 0.2653, 0.0136, 0.6341], ["O", 0.6169, 0.4457, 0.7306], ["O", 0.0224, 0.1331, 0.7474], ["B", 0.2226, 0.3885, 0.8701], ["O", 0.3567, 0.8678, 0.8794], ["O", 0.8601, 0.879, 0.9875], ["O", 0.2874, 0.177, 0.5719], ["O", 0.7202, 0.4237, 0.5939], ["O", 0.6786, 0.0044, 0.4888], ["B", 0.6746, 0.0999, 0.5796], ["O", 0.6148, 0.1255, 0.4268], ["O", 0.2437, 0.9326, 0.8188], ["B", 0.0325, 0.2759, 0.8582], ["O", 0.0834, 0.3747, 0.5962], ["O", 0.8291, 0.5548, 0.6836], ["B", 0.6425, 0.0082, 0.9355], ["O", 0.0598, 0.8738, 0.6588], ["Al", 0.178, 0.9539, 0.6802], ["O", 0.6358, 0.6416, 0.4251], ["O", 0.2237, 0.7341, 0.8425], ["O", 0.9521, 0.9852, 0.8312], ["Al", 0.6106, 0.8959, 0.5239], ["B", 0.3797, 0.7887, 0.6637], ["O", 0.1147, 0.5466, 0.6555], ["O", 0.0031, 0.188, 0.8863], ["B", 0.9582, 0.8398, 0.6382], ["O", 0.5086, 0.6242, 0.7534], ["B", 0.8223, 0.3695, 0.5769], ["B", 0.6946, 0.0769, 0.7494], ["O", 0.7276, 0.9689, 0.9086], ["O", 0.8922, 0.8582, 0.7492], ["O", 0.9906, 0.2774, 0.9543], ["O", 0.4797, 0.8266, 0.5053], ["B", 0.3558, 0.95, 0.6129], ["O", 0.9366, 0.9194, 0.9001], ["Al", 0.6468, 0.1669, 0.4941], ["O", 0.3223, 0.5392, 0.7782], ["B", 0.1975, 0.5401, 0.9213], ["Al", 0.9834, 0.3791, 0.7807], ["O", 0.4643, 0.5126, 0.4562], ["O", 0.0734, 0.6895, 0.7908], ["O", 0.6249, 0.1735, 0.7464], ["B", 0.4819, 0.1582, 0.9245], ["Al", 0.8165, 0.9092, 0.4831], ["O", 0.9512, 0.0033, 0.4608], ["B", 0.3566, 0.2076, 0.8583], ["O", 0.7028, 0.4004, 0.8368], ["O", 0.2731, 0.471, 0.8962], ["O", 0.9028, 0.0003, 0.5267], ["O", 0.2196, 0.1093, 0.778], ["O", 0.8801, 0.0988, 0.9369], ["B", 0.3696, 0.341, 0.6693], ["Al", 0.6941, 0.4792, 0.6789], ["O", 0.6767, 0.5584, 0.7904], ["O", 0.4018, 0.8413, 0.6272], ["O", 0.966, 0.4377, 0.458], ["B", 0.4562, 0.5639, 0.6646], ["Al", 0.0234, 0.7695, 0.7493], ["O", 0.7991, 0.3502, 0.8993], ["B", 0.1077, 0.5823, 0.6941], ["B", 0.274, 0.051, 0.81], ["O", 0.2801, 0.2729, 0.459], ["O", 0.884, 0.2965, 0.6083], ["O", 0.6627, 0.1803, 0.5483], ["B", 0.3636, 0.0923, 0.5553], ["B", 0.8098, 0.9442, 0.7507], ["O", 0.3714, 0.376, 0.9878], ["O", 0.6968, 0.3177, 0.6743], ["O", 0.4136, 0.2124, 0.8958], ["O", 0.9911, 0.1908, 0.5], ["O", 0.7065, 0.1241, 0.6185], ["Al", 0.5216, 0.4404, 0.4977], ["O", 0.5358, 0.2832, 0.4841], ["B", 0.9687, 0.8984, 0.8601], ["B", 0.1047, 0.7354, 0.8278], ["O", 0.1261, 0.1225, 0.4255], ["O", 0.5209, 0.0323, 0.9204], ["B", 0.5992, 0.5395, 0.7596], ["B", 0.7569, 0.3136, 0.8614], ["O", 0.3118, 0.7761, 0.4601], ["Al", 0.7968, 0.2145, 0.6491], ["Al", 0.4011, 0.9032, 0.9278], ["Al", 0.2169, 0.1673, 0.6194], ["O", 0.8892, 0.1545, 0.6879], ["O", 0.1321, 0.429, 0.7767], ["O", 0.1935, 0.5637, 0.7228], ["O", 0.4023, 0.9891, 0.577], ["Al", 0.8807, 0.1214, 0.8212], ["O", 0.8146, 0.8072, 0.4439], ["O", 0.0578, 0.1686, 0.6189], ["O", 0.5226, 0.2197, 0.9575], ["O", 0.8773, 0.4795, 0.8004], ["O", 0.3188, 0.8593, 0.6936], ["O", 0.9816, 0.6995, 0.9554], ["O", 0.3745, 0.4673, 0.667], ["Al", 0.9069, 0.3263, 0.4907], ["O", 0.7716, 0.2508, 0.4649], ["O", 0.626, 0.6263, 0.9857], ["O", 0.6262, 0.4949, 0.5322], ["O", 0.3851, 0.3977, 0.5279], ["O", 0.7011, 0.9645, 0.7292], ["O", 0.8629, 0.3746, 0.5391], ["O", 0.5757, 0.5599, 0.6577], ["O", 0.8004, 0.0588, 0.7758], ["O", 0.3367, 0.7504, 0.7582], ["Al", 0.1986, 0.4483, 0.6235], ["B", 0.2092, 0.5109, 0.7613], ["O", 0.2923, 0.9775, 0.9567], ["B", 0.2793, 0.8459, 0.8486], ["O", 0.4081, 0.1071, 0.5173], ["O", 0.1287, 0.1228, 0.9886], ["O", 0.7582, 0.8157, 0.5259], ["B", 0.8196, 0.4524, 0.9235], ["O", 0.0964, 0.5938, 0.9053], ["O", 0.6649, 0.0283, 0.975], ["O", 0.1538, 0.8569, 0.7337], ["B", 0.4131, 0.8473, 0.4708], ["B", 0.9869, 0.6167, 0.9245], ["B", 0.9574, 0.0753, 0.498], ["O", 0.9868, 0.254, 0.8191], ["O", 0.0055, 0.658, 0.7068], ["O", 0.7728, 0.4474, 0.9621], ["O", 0.4441, 0.9443, 0.4454], ["O", 0.6663, 0.9709, 0.571], ["O", 0.0171, 0.7862, 0.8527], ["O", 0.2205, 0.5502, 0.962], ["B", 0.389, 0.6356, 0.7635], ["B", 0.0153, 0.2789, 0.6067], ["O", 0.8831, 0.7436, 0.6521], ["O", 0.3622, 0.1069, 0.8341], ["O", 0.2884, 0.3063, 0.8471], ["Al", 0.8226, 0.911, 0.5646], ["B", 0.9434, 0.203, 0.7217], ["B", 0.392, 0.4412, 0.5683], ["B", 0.2712, 0.8142, 0.7319], ["B", 0.8999, 0.6524, 0.679], ["Al", 0.3786, 0.2545, 0.4986], ["O", 0.9222, 0.8923, 0.603], ["O", 0.4439, 0.2699, 0.6911], ["O", 0.4821, 0.8, 0.9573], ["O", 0.8884, 0.5492, 0.9104], ["B", 0.6169, 0.4498, 0.5704], ["O", 0.2992, 0.4977, 0.5867], ["B", 0.7579, 0.4775, 0.8093], ["B", 0.8505, 0.9945, 0.9152], ["B", 0.1457, 0.1092, 0.7437], ["O", 0.097, 0.3776, 0.8674]]}, "definitions": "The barrier for holes is the channel's valence edge less the insulator's, and that for electrons is the insulator's conduction edge less the channel's. By our own rule, the glass's valence edge passes over one filled level for every 20 anions, which in oxides usually puts it 0.2 to 0.7 eV under the highest, and with nitrogen can put it further. Its conduction edge passes over up to as many empty levels that are spread over fewer than ten atoms.", "run_times": ["r²SCAN and HSE06 on the channel's crystal in our DFT code (8 atoms): 26 s on 16 vCPUs (Intel Xeon).", "melt, quench and vibrations of the glass with PET-MAD, 6 runs (125 atoms): 2,327 to 3,425 s each on 4 vCPUs (AMD EPYC).", "r²SCAN relaxation of the glass in our DFT code, 6 runs (125 atoms): 206 to 721 s each on 16 vCPUs (AMD EPYC, Intel Xeon).", "levels of the glass in our DFT code, once with HSE06 and twice with dielectric-dependent PBE0, 6 runs (125 atoms): 221 to 334 s each on 16 vCPUs (AMD EPYC).", "melt and quench of the insulator on the channel with PET-MAD, 10 runs (244 atoms): 514 to 1,695 s each on 16 vCPUs (AMD EPYC, Intel Xeon).", "r²SCAN relaxation of the stack in our DFT code, 10 runs (244 atoms): 116 to 311 s each on 16 vCPUs (AMD EPYC, Intel Xeon)."]}